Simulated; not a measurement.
{"formula": "SrLa2Se4", "space_group": "I-42d", "property": "refractive index and optical absorption", "method": {"name": "r²SCAN+rVV10 by independent particles, moved to HSE06's gap, without excitons, local fields, phonons or spin–orbit coupling", "program": "dft", "known_error": "In our tests on 54 crystals with direct gaps over 1.2 eV, it missed the refractive index measured below the gap by 3% on average, while Abbe numbers were about a quarter too high, and absorption near the edge was often only half the measured."}, "notes": ["r²SCAN+rVV10 misplaces the f levels of La, so the transitions from or to them are unreliable.", "The onsets share the error of HSE06's gap. In our tests on 150 semiconductors to which it gave 1 to 4 eV, HSE06 missed the measured gap by 0.3 eV on average, and was up to about 1 eV too narrow in ionic ones.", "The remaining notes are on the crystal's structure and ground state.", "The gap in r²SCAN+rVV10 is typically 20 to 30% too narrow, by our tests."], "caution": "Some of these results are doubtful; see the notes after them.", "values": {"refractive_index_at_long_wavelengths": 2.69, "electronic_permittivity": 7.23, "refractive_index_at_589_nm": 2.93, "birefringence_at_long_wavelengths": 0.006, "birefringence_at_589_nm": 0.003, "abbe_number": null, "onset_of_direct_absorption_at_1_per_μm_eV": 2.85, "onset_above_band_gap_eV": 0.21, "onset_of_direct_absorption_at_10_per_μm_eV": 3.15, "direct_absorption_at_589_nm_per_μm": 0, "efficiency_of_an_ideal_solar_cell_0.5_μm_thick_by_direct_absorption_percent": 6.6}, "structure": {"cell": {"a": 9.128, "c": 9.099}, "sites": [["Sr", "4a", 0, 0, 0], ["La", "8d", 0.3712, 0.25, 0.125], ["Se", "16e", 0.0751, 0.1743, 0.3056]], "relaxed_in": "r²SCAN+rVV10", "starting_structure": "a calculated one from the Materials Project"}, "ground_state": {"method": "r²SCAN+rVV10", "program": "dft", "energy_above_hull_meV_per_atom": 0, "magnetic_order": "none"}, "notes_on_the_results": {"notes": ["Every transition is moved up by 0.40 eV, which makes the least direct gap 2.64 eV, as in HSE06. That is also its band gap.", "The transition across r²SCAN+rVV10's least direct gap, at Γ, is weak: its Kane energy 2|p|²/m is 0.16 eV, as a mean over polarisations (0.24 across c and 0.00 along c). That is summed over the 2 transitions within about 0.03 eV of the lowest. The first transition at that point whose mean Kane energy is 1 eV or more lies 0.61 eV higher.", "The polarisations' onsets lie close together: their spread, from where one reaches 1 per μm to where all do, is 0.03 eV.", "Up to 10 eV, the mean ε₂, smoothed, has peaks of 11 at 4.4 eV and 10 at 5.7 eV.", "The mean index rises by 0.2423 from 656 to 486 nm, for an Abbe number of 8.0, which doesn't count, since the crystal absorbs at or near those wavelengths.", "Sunlight (AM1.5G) offers 4.6 mA/cm² above the band gap of 2.64 eV, of which a film 500 nm thick on a mirror, with no reflection at its front, absorbs 3.1. With only the radiative loss of a perfect absorber with that gap, a film's efficiency would be 6.6%.", "Spin–orbit coupling, which is left out, narrows the least direct gap by 0.16 eV, and may move the onsets by as much.", "The remaining notes are on the crystal's structure and ground state.", "Learned potentials relaxed some other structures of this formula and put them higher, and DFT didn't calculate them, so one may still be lower."]}, "run_times": {"this_property": ["HSE06 single point with band energies (14 atoms, 3×3×3 k-mesh, bands at 4 k-points): 51 s on 16 vCPUs (Intel Xeon).", "r²SCAN+rVV10 single point with independent-particle optics, 2 runs (14 atoms, 45 k-points): 48 s (1 k-point for the optics, 84 empty bands) and 10 min (126 empty bands) on 4 vCPUs (AMD EPYC).", "Together these used 57 vCPU-minutes."]}}